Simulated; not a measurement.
{"material": "I4/mmm In(101) on P-3m1 SnS₂(0001)", "family": "metals on semiconductors and insulators", "design": {"substrate": "SnS2", "film": "In", "fit": 1}, "method": "One abrupt interface between two stoichiometric slabs in vacuum, at 0 K, with the film strained to the substrate. Indices are on the axes of each space group's standard setting. Each crystal was relaxed beforehand in r²SCAN+rVV10 in VASP. The learned potential PET-MAD ranked its faces and endings, and with D3 chose the arrangement, and but for magnetic metals and some other magnets set the film's thinning and inner displacements and each slab's far face, which DFT holds as they are. r²SCAN+rVV10 in our DFT code (PAW, 480 eV, dipole correction) relaxed up to 6 Å on each side of the interface, and the same atoms of each slab alone, for up to three pairs of endings. The values are those of the pair with the highest work of separation less the cost of its two cuts, which is the potential's less what the bare slabs gain in DFT. Band edges are those of the unstrained bulk crystals in HSE06, plus any spin–orbit shift from r²SCAN in VASP, lined up by the atoms' potentials in each slab's middle, and followed to the interface along any field there.", "check_against_measurements": {"summary": "The barriers were compared with published measurements on 249 pairs, whatever face was measured and with a pair's two barriers related by its measured gap, and were 0.45 eV off for electrons and 0.53 for holes (root mean square), with the largest misses on wide gaps. Their differences between two substrates under one metal beat predicting none, though for electrons only narrowly without the gaps of over 5 eV, but those between two metals on one substrate didn't: they were 0.44 eV off against 0.38, though 70% of those measured at 0.2 eV or more had the right sign. The works were compared with those of 62 pairs, mostly from liquid drops on ceramics or glass and then raised by 28% (the median by which the solid metals' calculated surface energies exceed their liquids' measured surface tensions), and were 0.76 J/m² too high on average, most of all on nitrides, SiC and diamond, and their differences were worse than predicting none (1.04 against 0.54 J/m²). The dipole is unchecked. Where two metals' barriers were calculated to differ by 0.65 eV or more, the measured difference was typically a third of that, so a ranking of metals is the calculation's, and may not hold in real contacts. The 25 electron barriers that were calculated at 0.6 eV or less, with 1.5 eV or more for holes, were 0.5 eV too low on average. About a fifth of the library was added after this comparison: most of its magnets, ordered alloys and semimetals, every crystal of over 24 atoms, and those with Pr, Nd or a noble gas. Eleven electron barriers with those metals, seven of them Cr's, were then 0.77 eV off, or 0.43 without Cr on BN, which was 2.2 eV too low. Three more were stopped unfinished.", "properties": {"electron barrier": {"bar": "missed, with an error in a change of substrate of 0.63 eV, against a bar of 0.40 and 1.31 for predicting no change", "least_change_taken_as_resolved": "0.65 eV"}, "hole barrier": {"bar": "missed, with an error in a change of substrate of 0.80 eV, against a bar of 0.40 and 1.71 for predicting no change", "least_change_taken_as_resolved": "0.8 eV"}}, "failed": {"a barrier's change between two metals on one substrate": "an error of 0.44 eV, against a bar of 0.40 and 0.38 for predicting no change", "work of separation": "an error in a change of 1.04 J/m², against a bar of 0.45 and 0.54 for predicting no change"}}, "warnings": ["Nothing tests how far the two crystals would react in time, or whether this interface could be grown. Other faces, endings or oxygen contents can give very different values."], "caution": "Some of these results are doubtful; see the notes after them.", "substrate": {"formula": "SnS2", "space_group": "P-3m1", "face": "(0001)", "cells_in_the_ending": 1, "outer_planes_before_relaxing": "S, Sn at 1.5 Å, S at 2.9 Å", "on_the_relaxed_bare_face": "each element's outermost atom lies at a depth of 0.0 Å for S and 1.5 Å for Sn", "hse06_gap_eV": 2.28, "r2scan_rvv10_gap_without_spin_orbit_coupling_eV": 1.69, "spin_orbit_coupling_included": true, "bare_ionisation_energy_eV": 7.31, "bare_electron_affinity_eV": 5.03}, "film": {"formula": "In", "space_group": "I4/mmm", "face": "(101)", "cells_in_the_ending": 1, "outer_planes_before_relaxing": "In, In at 2.7 Å", "note": "The lattice lengths are the unstrained crystal's, and the bare levels the strained film's.", "bare_work_function_eV": 3.93}, "fit": "4 cells of In(101) on 3 of SnS₂(0001), with [1-1-1] along [1-100], in 34.9 Å² and 56 atoms; the film is strained by −4.0% and −4.7% in the plane and +6.7% along its normal", "values": {"electron_barrier_eV": 0.24, "hole_barrier_eV": 2.04, "work_of_separation_J_per_m2": 0.53, "shortest_distance_across_A": 2.93, "interface_dipole_eV": -1.34}, "standard_errors": {"electron_barrier_eV": 0.2, "hole_barrier_eV": 0.2, "interface_dipole_eV": 0.2}, "definitions": {"electron_barrier_eV": "The substrate's conduction edge less the Fermi level.", "hole_barrier_eV": "The Fermi level less the substrate's valence edge.", "work_of_separation_J_per_m2": "The energy to part the interface into two relaxed slabs, with the film still strained.", "shortest_distance_across_A": "The shortest distance between an atom of the substrate and one of the film.", "interface_dipole_eV": "How far joining raises the film's levels against the substrate's, from where a common vacuum level puts them.", "standard_errors": "Rough allowances for tied endings, a field in a slab, charge in r²SCAN's bands or a semimetal's gap on the k-mesh. They aren't statistical, and leave out the method's own error."}, "search": ["the learned potential PET-MAD, with D3's dispersion, relaxed 32 placings, and has a work of separation of 0.62 J/m² for this one", "SnS₂ ends, before relaxing and in one cell of its face, in S, Sn at 1.5 Å, S at 2.9 Å"], "other_endings": [], "bonding": "shortest distance across 2.93 Å (In–S, the film's atom first); contacts within 1.17 times their covalent radii and 0.7 Å of both atoms' shortest: none", "structure": {"cell_A": [[0.0, 6.346, 0.0], [-5.496, -3.173, 0.0], [0.0, 0.0, 50.4]], "symbols": "S Sn S S Sn S S Sn S S Sn S S Sn S S Sn S S Sn S S Sn S S Sn S S Sn S S Sn S S Sn S In In In In In In In In In In In In In In In In In In In In", "substrate_atoms": 36, "positions_from_the_learned_potential_A": [[-1.83, 1.06, 7.68], [-3.66, 0.0, 9.15], [-3.66, 2.12, 10.61], [-1.83, 1.06, 13.61], [-3.66, 0.0, 15.07], [-3.66, 2.12, 16.54], [-1.83, 1.06, 19.54], [-3.66, 0.0, 21.0], [-3.66, 2.12, 22.46], [-1.83, 1.05, 25.4], [-3.66, 0.0, 26.84], [-3.65, 2.11, 28.37], [-3.66, -2.11, 7.68], [-5.49, -3.17, 9.15], [-0.0, 2.12, 10.61], [-3.66, -2.12, 13.61], [0.0, 0.0, 15.07], [0.0, 2.12, 16.54], [-3.66, -2.12, 19.54], [0.0, 0.0, 21.0], [0.0, 2.12, 22.46], [-3.66, 4.23, 25.4], [-5.48, 3.16, 26.83], [-5.49, -1.05, 28.37], [-5.49, 1.06, 7.68], [-1.83, 3.18, 9.15], [-1.83, -1.05, 10.61], [0.0, 4.23, 13.61], [-1.83, 3.17, 15.07], [-1.83, 5.29, 16.54], [0.0, 4.23, 19.54], [-1.83, 3.17, 21.0], [-1.83, 5.29, 22.46], [-5.49, 1.05, 25.4], [-1.83, 3.17, 26.83], [-1.84, 5.28, 28.37], [-1.75, 0.02, 42.72], [-5.41, 3.18, 39.89], [-0.82, 1.59, 37.05], [-1.76, -0.08, 34.22], [-2.53, 4.75, 31.16], [-1.75, 3.19, 42.72], [-5.41, 0.01, 39.89], [-0.82, 4.76, 37.05], [-1.74, 3.11, 34.21], [-2.68, 1.58, 31.26], [-4.5, -1.57, 42.72], [-2.66, 4.77, 39.89], [-3.57, -0.0, 37.05], [-4.49, -1.62, 34.23], [-5.36, 3.12, 31.57], [-4.5, 1.61, 42.72], [-2.66, 1.59, 39.89], [-3.57, 3.17, 37.05], [-4.47, 1.52, 34.23], [-5.36, -0.14, 31.17]], "relaxed_positions_A": [[-1.83, 1.06, 7.68], [-3.66, 0.0, 9.15], [-3.66, 2.12, 10.61], [-1.83, 1.06, 13.61], [-3.66, 0.0, 15.07], [-3.66, 2.12, 16.54], [-1.83, 1.06, 19.54], [-3.66, 0.0, 21.0], [-3.66, 2.12, 22.46], [-1.84, 1.07, 25.46], [-3.66, -0.0, 26.92], [-3.64, 2.1, 28.45], [-3.66, -2.11, 7.68], [-5.49, -3.17, 9.15], [-0.0, 2.12, 10.61], [-3.66, -2.12, 13.61], [0.0, 0.0, 15.07], [0.0, 2.12, 16.54], [-3.66, -2.12, 19.54], [0.0, 0.0, 21.0], [0.0, 2.12, 22.46], [-3.63, 4.24, 25.45], [-5.48, 3.16, 26.87], [-5.48, -1.05, 28.44], [-5.49, 1.06, 7.68], [-1.83, 3.18, 9.15], [-1.83, -1.05, 10.61], [0.0, 4.23, 13.61], [-1.83, 3.17, 15.07], [-1.83, 5.29, 16.54], [0.0, 4.23, 19.54], [-1.83, 3.17, 21.0], [-1.83, 5.29, 22.46], [-5.49, 1.02, 25.45], [-1.83, 3.16, 26.92], [-1.83, 5.27, 28.44], [-1.81, -0.09, 42.68], [-5.47, 3.07, 39.85], [-0.88, 1.48, 37.02], [-1.75, -0.04, 34.2], [-2.59, 4.72, 31.21], [-1.81, 3.08, 42.68], [-5.47, -0.1, 39.85], [-0.88, 4.65, 37.02], [-1.73, 3.15, 34.19], [-2.65, 1.55, 31.28], [-4.56, -1.68, 42.68], [-2.72, 4.66, 39.85], [-3.63, -0.11, 37.02], [-4.5, -1.59, 34.19], [-5.37, 3.13, 31.49], [-4.56, 1.5, 42.68], [-2.72, 1.48, 39.85], [-3.63, 3.06, 37.02], [-4.47, 1.57, 34.19], [-5.36, -0.08, 31.22]], "largest_force_eV_per_A": 0.018}, "notes_on_the_results": {"known_limit": "Against measurements of liquid metals on crystals with a gap, this method's works of separation did worse than predicting no change. They are those of ideal, clean faces, and can be many times the measured ones, above all on diamond, SiC and nitrides. ", "warnings": ["The Fermi level has reached r²SCAN's own conduction band, whose carriers hold it back, so the barriers are less sure. The edges are read just behind the relaxed atoms.", "The calculated cell of In differs in shape from its measured one by over 5%, so the fit and the strains may not be the real crystal's."]}, "run_times": ["structure search with the learned potential PET-MAD and D3 (56 atoms): 76 s on 16 vCPUs (Intel Xeon).", "r²SCAN+rVV10 potentials and edges of a bulk crystal in our DFT code (3 atoms): 4 s on 16 vCPUs (AMD EPYC).", "HSE06 band edges of a bulk crystal in our DFT code (3 atoms): 7 s on 16 vCPUs (Intel Xeon).", "r²SCAN+rVV10 relaxation of a slab in our DFT code, 3 runs (20 to 56 atoms): 20 to 184 s each on 16 vCPUs (AMD EPYC, Intel Xeon).", "r²SCAN+rVV10 single point of a slab in our DFT code, 3 runs (20 to 56 atoms): 24 to 108 s each on 16 vCPUs (AMD EPYC, Intel Xeon)."]}